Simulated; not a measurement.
{"material": "amorphous Si₉₄Ca₆ oxide", "nominal_atomic_percent": {"Ca": 2.04, "O": 65.99, "Si": 31.97}, "how_its_cells_were_made": "The learned potential PET-MAD-S 1.6 cooled 6 melts of about 100 atoms (starting temperature 4300 to 4500 K) at 95 to 99 K/ps, with its pressure corrected to DFT's, to 45% of their starting temperature, and then to 300 K in a few ps. VASP, in r²SCAN+rVV10 without spin, then relaxed each glass's atoms and volume at 0 K. Springs kept the hot anions from pairing. So fast a quench leaves more disorder than a real glass has, and the composition may really crystallise or unmix.", "cell": "Number 5 of 6. One cell's values scatter about the glass's.", "atoms_in_the_cell": {"Ca": 2, "O": 66, "Si": 32}, "structure": {"method": "A learned potential's quench, last relaxed in r²SCAN+rVV10 by our DFT code.", "cubic_cell_side_angstrom": 11.358, "positions_angstrom": {"Ca": [[10.29, 7.68, 3.34], [4.48, 4.71, 5.03]], "O": [[7.31, 8.85, 0.87], [6.1, 11.35, 6.31], [9.62, 6.73, 10.04], [6.77, 10.34, 10.15], [2.96, 4.66, 3.12], [2.16, 3.58, 5.36], [6.41, 3.1, 11.02], [0.02, 1.03, 9.12], [0.6, 4.07, 3.51], [9.93, 8.52, 0.63], [7.21, 3.61, 2.03], [9.37, 3.89, 3.53], [1.62, 2.86, 10.22], [3.2, 8.81, 3.41], [9.77, 2.31, 7.56], [3.75, 2.55, 3.87], [2.93, 10.43, 10.25], [8.2, 0.1, 4.67], [10.61, 0.41, 3.55], [1.6, 10.77, 4.1], [1.15, 2.95, 7.7], [4.26, 10.37, 7.96], [5.24, 6.59, 4.04], [0.94, 7.51, 2.71], [9.15, 9.34, 9.65], [3.11, 7.8, 10.27], [4.79, 9.31, 0.31], [0.24, 8.45, 9.78], [8.75, 0.59, 9.25], [0.64, 1.42, 5.55], [10.05, 9.61, 5.01], [8.82, 10.92, 0.32], [5.59, 4.15, 6.78], [1.88, 7.36, 8.0], [6.0, 1.24, 3.96], [5.73, 8.81, 6.44], [10.88, 3.81, 5.87], [8.35, 4.4, 6.72], [7.35, 2.2, 6.01], [6.92, 4.7, 4.43], [10.39, 4.83, 8.32], [4.42, 6.56, 8.42], [2.61, 1.0, 8.57], [9.02, 9.78, 2.73], [3.84, 10.37, 5.4], [6.4, 5.28, 9.65], [11.34, 4.86, 10.74], [1.5, 1.88, 3.12], [7.9, 6.15, 2.85], [10.95, 8.53, 7.23], [3.35, 6.82, 1.67], [7.19, 3.01, 8.53], [2.25, 9.09, 1.03], [1.62, 9.97, 8.04], [7.57, 7.38, 5.13], [6.97, 6.93, 7.69], [5.1, 2.02, 1.66], [2.27, 4.59, 0.68], [6.16, 7.8, 10.03], [3.91, 0.01, 2.95], [2.34, 5.33, 9.54], [8.74, 4.25, 10.3], [10.39, 6.06, 4.68], [10.08, 11.06, 7.2], [4.87, 4.64, 1.26], [8.34, 9.07, 6.93]], "Si": [[0.77, 0.78, 4.03], [10.0, 0.9, 8.27], [2.35, 8.0, 2.26], [9.85, 9.56, 6.65], [0.94, 2.88, 6.13], [3.39, 5.22, 1.66], [10.01, 5.16, 9.87], [7.19, 3.9, 9.87], [0.84, 8.58, 8.26], [1.36, 1.93, 8.95], [1.55, 4.43, 10.63], [8.75, 9.54, 1.16], [2.95, 6.75, 9.07], [6.78, 6.37, 4.11], [4.97, 10.22, 6.52], [5.86, 3.36, 1.16], [9.77, 3.88, 7.18], [8.35, 10.69, 10.13], [6.89, 0.9, 5.24], [3.16, 10.31, 3.93], [7.15, 8.04, 6.55], [5.97, 6.63, 8.93], [9.45, 10.75, 3.99], [2.15, 3.33, 3.67], [4.64, 1.45, 3.11], [10.66, 4.59, 4.26], [2.88, 10.77, 8.69], [7.92, 4.5, 3.16], [6.23, 9.06, 11.01], [3.26, 9.14, 11.16], [10.11, 8.23, 10.37], [6.98, 3.48, 6.97]]}}, "density": {"method": "The volume that VASP's r²SCAN+rVV10 gave after the learned potential's quench.", "known_error": "It was 4% from the measured density (root mean square) in 45 oxide glasses and dense films.", "g_per_cm3": 2.31}, "thermal_conductivity": {"method": "Calculated by the harmonic theory of Allen and Feldman, in r²SCAN+rVV10 without spin, by our plane-wave PAW DFT code. That relaxed the cell's atoms again at its volume, to 0.003 eV/Å, and found its force constants by perturbation theory, at 500 eV and Γ. They were interpolated to 4×4×4 wavevectors, with the long-ranged forces of the Born charges. A mode's diffusivity sums its couplings to the others by the heat flux, and we gave that sum's delta function a Gaussian's standard deviation of 1.5 meV, which is four spacings of the lower half of the modes. The modes have Bose–Einstein statistics, and the structure is frozen at every temperature. Anharmonicity, the long free paths of sound waves, any electrons' heat and a film's interfaces are left out.", "known_error": "It usually reads low, and it failed its check on films. For about 55 bulk oxide glasses at room temperature, it gave a median 0.8 of the measured value, and 0.65 to 1.1 for eight in ten. About a quarter of those were measured as diffusivities, which we multiplied by our own heat capacities. For 19 oxide and nitride films the median was 0.8 too, but that range was 0.5 to 1.6, and it predicted the changes between one laboratory's films no better than assuming none. In–Zn and In–Ga–Zn oxides read 0.45 to 0.75, and no oxide of Hf or Zr could be checked. Other temperatures are nearly unchecked, and the cold values can be much lower still, as Si₃N₄'s was at 100 K.", "at_300_k_w_per_m_k": 0.912, "along_x_y_and_z_at_300_k_w_per_m_k": [1.1, 0.823, 0.809], "by_temperature_w_per_m_k": {"100 K": 0.448, "150 K": 0.626, "200 K": 0.751, "250 K": 0.843, "300 K": 0.912, "400 K": 1.01, "500 K": 1.07, "600 K": 1.11}}, "dielectric_response": {"method": "Perturbation theory in r²SCAN+rVV10 by our DFT code, on a shifted 2×2×2 mesh, with the ions' part from the harmonic modes at Γ. One soft mode can dominate that part in a cell.", "known_error": "These weren't themselves checked against measurements. In 356 oxide cells both constants were a median 2% above those of a method in VASP, whose static constant erred by about 25% against measured oxides. That one was 1.6 to 1.8 times too high for five of nine films with much La or Zr, and only 0.4 to 0.6 of the four highest measured constants, those of Nb₂O₅, SrTa₂O₆, LaLuO₃ and a bismuth borate.", "electronic_dielectric_constant": 2.21, "static_dielectric_constant": 4.28, "mean_born_charges_e": {"Ca": 2.31, "O": -1.62, "Si": 3.2}}, "run_times": ["r²SCAN+rVV10 relaxation, perturbation theory with a field and Allen–Feldman sums in our DFT code (100 atoms): 432 s on 16 vCPUs (AMD EPYC)."]}